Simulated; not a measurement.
{"formula": "CaZn12", "space_group": "I4/mmm", "property": "relaxed structure and formation energy", "method": {"name": "r²SCAN", "program": "dft", "known_error": "On alloys and other crystals with few anions or none in our tests, it missed measured formation enthalpies by 0.05 eV per atom and volumes by 1.5% on average. Its competing phases and elements may have used any of our builds. Put on one zero, their energies agreed within 0.13 meV per atom in nine of ten, but about one magnetic run in fifty ended in another state."}, "notes": ["A learned potential took the relaxation's first steps, and DFT finished it. No distortion of lower symmetry was looked for, except any that an order of spins or orbitals brings, so the crystal may be unstable against one.", "The hull is built from a list of measured and predicted phases of these elements, in the same method. Most of those were relaxed by a learned potential and then loosely by DFT, which in a few left the potential's cell as it was.", "The states at the Fermi level are averaged over about 0.1 eV.", "A label such as Zn1 counts that element's sites, in the structure's order.", "The formation energy is relative to fcc Ca and hcp Zn.", "Our list of phases has no other structure of this formula, so none was compared."], "structure": {"cell": {"a": 8.84, "c": 5.106}, "sites": [["Ca", "2a", 0, 0, 0], ["Zn", "8f", 0.25, 0.25, 0.25], ["Zn", "8i", 0.355, 0, 0], ["Zn", "8j", 0.2786, 0.5, 0]], "relaxed_in": "r²SCAN", "before_relaxation": {"source": "a calculated one, made by putting other elements into a structure from the Materials Project or the Crystallography Open Database and relaxing it with the learned potential PET-OMat", "space_group": "I4/mmm", "cell": {"a": 8.873, "c": 5.356}, "sites": [["Ca", "2a", 0, 0, 0], ["Zn", "8f", 0.25, 0.25, 0.25], ["Zn", "8i", 0.353, 0, 0], ["Zn", "8j", 0.2796, 0.5, 0]]}}, "values": {"formation_energy_eV_per_atom": -0.152, "energy_above_hull_meV_per_atom": 46, "cohesive_energy_eV_per_atom": 1.67, "band_gap_eV": 0.0, "states_at_fermi_level_per_eV_per_atom": 0.23, "unenhanced_sommerfeld_coefficient_mJ_per_K2_per_mol_of_atoms": 0.55, "density_g_per_cm3": 6.86, "volume_Å3_per_atom": 15.35, "magnetic_order": "none", "dimensions_of_bonding": 3, "is_polar": false, "nearest_neighbours_Å": {"Zn–Zn": 2.55, "Ca–Zn": 3.14}, "neighbours": {"Ca": "20 Zn (4 at 3.14, 8 at 3.22 and 8 at 3.38 Å)", "Zn1": "10 Zn (2 at 2.55, 4 at 2.56 and 4 at 2.72 Å) and 2 Ca at 3.38 Å [icosahedron]", "Zn2": "13 Zn at 2.56 to 3.13 Å and 1 Ca at 3.14 Å", "Zn3": "10 Zn at 2.56 to 2.81 Å and 2 Ca at 3.22 Å [distorted icosahedron]"}, "lowest_mixture_of_other_formulas": [{"formula": "Ca4Zn51", "space_group": "R-3", "share_of_atoms": 0.955, "formation_energy_eV_per_atom": -0.196, "structure_is_from": "the Materials Project"}, {"formula": "CaZn5", "space_group": "P6/mmm", "share_of_atoms": 0.045, "formation_energy_eV_per_atom": -0.263, "structure_is_from": "the Materials Project"}], "energy_above_that_mixture_meV_per_atom": 46}, "notes_on_the_results": {"notes": ["The relaxed crystal is itself among the listed phases, one from Alexandria.", "No lower state came from starting with parallel spins."]}, "run_times": {"relaxation_and_ground_state": ["The learned potential PET-MAD, first guess at the structure, which DFT may not use (13 atoms): 8 s on 4 vCPUs (AMD EPYC).", "r²SCAN single point, 5 runs (13 atoms): from 10 s (160 k-points, light settings) to 17 s (500 k-points) on 4 vCPUs (AMD EPYC), summing to 66 s.", "r²SCAN relaxation, 2 runs (13 atoms): 9 s (180 k-points, 6 steps) and 12 s (500 k-points, 4 steps) on 16 vCPUs (AMD EPYC).", "r²SCAN single point with band energies (13 atoms, 256 k-points, bands at 140 k-points): 14 s on 16 vCPUs (AMD EPYC).", "Together these used 14 vCPU-minutes."]}}